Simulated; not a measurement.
{"formula": "ZnV2O6", "space_group": "P-1", "property": "elastic stiffness", "method": {"name": "r²SCAN, from the stresses under strains of about 1% with the atoms relaxed, at 0 K", "program": "dft", "known_error": "In our tests of r²SCAN on semiconductors and insulators without moments, the bulk modulus was typically 6% from the measured one (167 crystals), and the shear modulus 4%, mostly too high (57)."}, "notes": ["The constants are the independent ones, in Voigt's notation, with x along a and y in the plane of a and b.", "The first three moduli are a polycrystal's, as Hill's means of Reuss's and Voigt's bounds, and they give the sound speeds and the Debye temperature. The hydrostatic bulk modulus is a single crystal's, in the limit of zero pressure. The minimum conductivity is Cahill's estimate of what vibrations alone would carry in the same solid fully disordered, at high temperature, and isn't the crystal's.", "An elastically stable crystal can still have unstable vibrations.", "The remaining notes are on the crystal's structure and ground state.", "In our tests on thirteen oxides of pentavalent V, the gap in r²SCAN was from 13% narrower than the measured one to 30% wider, and more often wider."], "values": {"bulk_modulus_GPa": 96.6, "shear_modulus_GPa": 50.5, "young_modulus_GPa": 129, "poisson_ratio": 0.28, "elastically_stable": true, "elastic_constants_GPa": {"C11": 164, "C12": 64.3, "C13": 61.8, "C22": 190, "C23": 70.4, "C33": 181, "C44": 55.6, "C55": 54.5, "C66": 40.7, "C14": 4.6, "C15": -4.8, "C16": -15.8, "C24": 3.1, "C25": -0.9, "C26": -20.5, "C34": 3.1, "C35": -13.1, "C36": -26.8, "C45": -11.3, "C46": 4.2, "C56": -3.4}, "density_g_per_cm3": 4.36, "hydrostatic_bulk_modulus_GPa": 90.2, "bulk_modulus_bounds_GPa": [90.2, 103], "shear_modulus_bounds_GPa": [48.4, 52.7], "universal_anisotropy_index": 0.58, "bulk_over_shear_modulus": 1.91, "young_moduli_along_x_y_z_GPa": [132, 149, 134], "linear_compressibilities_along_x_y_z_per_TPa": [4.04, 3.1, 3.95], "longitudinal_sound_speed_km_per_s": 6.13, "transverse_sound_speed_km_per_s": 3.4, "mean_sound_speed_km_per_s": 3.79, "debye_temperature_K": 506, "minimum_lattice_thermal_conductivity_W_per_m_K": 1.4}, "measured": ["Measured on ZnV2O6 (monoclinic ambient phase, C2/m): bulk modulus 129 GPa (300 K, high-pressure synchrotron powder XRD).", "Measured on ZnV2O6 (C2): density 4.38 g/cm³ (single crystal, X-ray density).", "Measured on ZnV2O6 (C2): density 4350 kg/m³."], "structure": {"cell": {"a": 4.829, "b": 7.187, "c": 8.883, "alpha": 102.28, "beta": 90.15, "gamma": 93.1}, "sites": [["Zn", "1a", 0, 0, 0], ["Zn", "2i", 0.0208, 0.023, 0.6688], ["V", "2i", 0.1233, 0.5836, 0.7632], ["V", "2i", 0.4552, 0.7126, 0.1064], ["V", "2i", 0.4575, 0.7132, 0.471], ["O", "2i", 0.1074, 0.8222, 0.8003], ["O", "2i", 0.1687, 0.8431, 0.1407], ["O", "2i", 0.1714, 0.8452, 0.4821], ["O", "2i", 0.1936, 0.521, 0.2534], ["O", "2i", 0.3018, 0.5286, 0.9228], ["O", "2i", 0.301, 0.5264, 0.5856], ["O", "2i", 0.3459, 0.1666, 0.3936], ["O", "2i", 0.3493, 0.1651, 0.9878], ["O", "2i", 0.3722, 0.2205, 0.7013]], "relaxed_in": "r²SCAN", "starting_structure": "a calculated one from the Open Quantum Materials Database"}, "ground_state": {"method": "r²SCAN", "program": "dft", "energy_above_hull_meV_per_atom": 10, "magnetic_order": "none"}, "run_times": {"this_property": ["r²SCAN relaxation in a fixed cell for the elastic constants, 13 runs (27 atoms, 72 k-points): from 13 s (2 steps) to 43 s (7 steps) on 16 vCPUs (AMD EPYC), summing to 6.0 min."]}}